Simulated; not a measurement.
{"formula": "Pa3TeI7", "space_group": "P3m1", "property": "magnetic ground state among collinear orders", "method": {"name": "r²SCAN+rVV10", "program": "dft", "known_error": "On compounds of Ce, Yb and the actinides in our tests, it told rightly whether a magnet has a net moment or is an antiferromagnet in 29 of 41, and gave moments to 30 of 43 that have no magnetic order. Its competing phases and elements may have used any of our builds. Put on one zero, their energies agreed within 0.13 meV per atom in nine of ten, but about one magnetic run in fifty ended in another state."}, "notes": ["The moments are spins alone, and a site's is that within a sphere whose radius is about 0.4 of its atom's shortest bond.", "The values with spin–orbit coupling rest on a further run, with no atom moved and the spins started along c. All the others leave it out.", "Few compounds of Pa have been made, so a missing competing phase is likelier than usual.", "A partly filled 5f shell has several states in r²SCAN, and a calculation can end in one that is up to 0.1 eV per atom above the lowest, with another gap and another ranking of the magnetic orders.", "The moments on protactinium are the spins alone, without the orbital moment, which opposes the spin and is usually as large or larger. The real moments on protactinium, and their order, may be quite different, or they may vanish.", "r²SCAN puts the filled 5f levels of protactinium too high and the empty ones too low, so the real gap may be much wider than r²SCAN's, as it was by 1.5 to 2 eV in our tests of three dioxides.", "With spin–orbit coupling a gap in r²SCAN+rVV10 is usually too narrow, so it needn't be nearer the real one than the gap without."], "caution": "Some of these results are doubtful; see the notes after them.", "values": {"magnetic_order": "ferromagnetic", "kind_of_order_is_decided_in_this_method": false, "net_moment_μB_per_formula_unit": 6.0, "magnetisation_T": 0.16, "site_moments_μB": {"Pa": 1.44, "Te": -0.04}, "with_spin_orbit": {"sizes_of_spin_moments_μB": {"Pa": 1.35}, "net_spin_moment_μB_per_formula_unit": 5.82}, "without_it_on_the_same_k_points": {"sizes_of_spin_moments_μB": {"Pa": 1.44}, "net_spin_moment_μB_per_formula_unit": 6.0}, "list_of_orders": [{"order": "parallel spins", "energy_meV_per_magnetic_atom": 0}, {"order": "spins opposed in none of the Pa–Pa pairs at 4.12 Å, none at 4.16 Å and half at 7.28 Å", "energy_meV_per_magnetic_atom": 0.7}, {"order": "spins opposed in none of the Pa–Pa pairs at 4.12 Å, none at 4.16 Å and all at 7.28 Å", "energy_meV_per_magnetic_atom": 1.3}, {"order": "spins opposed in 2/3 of the Pa–Pa pairs at 4.12 Å, none at 4.16 Å and none at 7.28 Å", "energy_meV_per_magnetic_atom": 128}]}, "structure": {"cell": {"a": 8.28, "c": 7.279}, "sites": [["Pa", "3d", 0.1674, 0.8326, 0], ["Te", "1a", 0, 0, 0.262], ["I", "1b", "1/3", "2/3", 0.7117], ["I", "3d", 0.5057, 0.4943, 0.2617], ["I", "3d", 0.8287, 0.1713, 0.7368]], "relaxed_in": "r²SCAN+rVV10", "starting_structure": "a calculated one from the Alexandria database"}, "ground_state": {"method": "r²SCAN+rVV10", "program": "dft", "energy_above_hull_meV_per_atom": 54}, "notes_on_the_results": {"notes": ["By their coarse meshes of k-points, the list's energies can be several meV off.", "The magnetic order is undecided, since the lowest states are too close to rank with confidence. One of them has opposed spins and no net moment, and the values are for another.", "This is the lowest state found from 15 collinear starts. The list's distances and energies, per Pa, are from rougher runs with fewer k-points, on the structure relaxed from parallel spins. With the full k-points, and relaxed only where that promised a gain, the best other state of short period (spins opposed in none of the pairs at 4.12 Å, none at 4.16 Å and all at 7.28 Å) lies 1.3 meV per Pa higher. An order that turns over less often, as with two layers up and two down, or unevenly, as with one spin in four, lies closer to parallel spins, at +0.7 meV per Pa with the full k-points, but isn't counted as the best other state. The list leaves out further states, from +129 up."]}}